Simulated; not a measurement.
{"formula": "BiInTe3", "space_group": "P2_1/m", "property": "Seebeck coefficient against doping and temperature", "of": {"carriers": "holes"}, "method": {"name": "Boltzmann equation at a constant relaxation time, on HSE06's bands with spin–orbit coupling, as our own script fitted them to its levels and r²SCAN's", "program": "The DFT code and BoltzTraP2 26.3.1", "known_error": "In our tests on five undoped semimetals at 300 K, it had the wrong sign in two, and missed the measured coefficients by 8 to 79 μV/K, while it gave another, Fe₂VAl, a false gap of about 1 eV. In later tests with the DFT code on ScAs and WSi₂, whose bands overlap by over 1 eV, it had the right signs, and missed their small coefficients by up to 7 μV/K. In our tests on 16 doped crystals with gaps under 1 eV in r²SCAN, it missed 66 measured coefficients by 20 μV/K in the median, and nine in ten by under 70. Our checks add no k-points between the lines that a note describes, so a value can occasionally be off by several times what they show, above all where many bands cross near an edge, as in a supercell."}, "notes": ["The undoped values hang on the gap, and the coefficient above all on the assumption that electrons and holes have the same relaxation time.", "Each mass is that of one parabolic band with as many holes and the same conductivity or Seebeck coefficient. Those are of the holes alone, and count the undoped crystal's own among them.", "While one sign of carrier conducts, the coefficient depends on how the relaxation time changes with energy, and not on its length. The second set of values has scattering in proportion to the density of states, which in doped crystals missed measurements by more, nearly always falling short, and sometimes had the wrong sign.", "Doping only moves the Fermi level in the static crystal's bands, which is crude at 10²¹ per cm³. Phonon drag and polarons are left out, and whether the crystal can be so doped or so heated isn't calculated.", "The remaining notes are on the crystal's structure and ground state.", "The ground state's two gaps alone don't show whether spin–orbit coupling has inverted the bands.", "Without spin–orbit coupling, the gap in r²SCAN+rVV10 of a compound of Pb, Bi or Po can be far wider than the real one, as it is in PbTe and Bi₂Te₃.", "With spin–orbit coupling a gap in r²SCAN+rVV10 is usually too narrow, unless the bands are inverted, so it needn't be nearer the real one than the gap without."], "caution": "Some of these results are doubtful; see the notes after them.", "values": {"net_doping_per_cm3": [1e+18, 1e+19, 1e+20, 1e+21], "seebeck_coefficient_microvolt_per_K": {"300 K": [481, 339, 166, 40], "600 K": [-80, 145, 216, 81], "900 K": [-75, -31, 199, 114]}, "seebeck_coefficient_with_scattering_by_density_of_states_microvolt_per_K": {"300 K": [305, 215, 90, -4], "600 K": [-222, -110, 150, 31], "900 K": [-174, -167, 26, 56]}, "seebeck_coefficient_by_axis_microvolt_per_K": {"best conducting": {"300 K": [532, 355, 175, 3], "600 K": [-309, 306, 213, 23], "900 K": [-210, -199, 217, 51]}, "second": {"300 K": [251, 245, 77, 223], "600 K": [172, -251, 256, 221], "900 K": [98, 142, 137, 216]}, "third": {"300 K": [224, 260, null, null], "600 K": [-135, 19, null, null], "900 K": [-115, -93, 102, null]}}, "conductivity_over_relaxation_time_1e18_per_ohm_m_s": {"300 K": [0.047, 0.43, 3.7, 18], "600 K": [0.55, 0.57, 3.0, 20], "900 K": [2.0, 1.9, 3.0, 20]}, "conductivity_over_relaxation_time_by_axis_1e18_per_ohm_m_s": {"best conducting": {"300 K": [0.12, 1.1, 10, 44], "600 K": [0.83, 1.2, 8.2, 42], "900 K": [3.2, 2.8, 7.0, 38]}, "second": {"300 K": [0.021, 0.16, 0.81, 9.2], "600 K": [0.77, 0.47, 0.7, 17], "900 K": [2.6, 2.7, 1.8, 23]}, "third": {"300 K": [0.0047, 0.033, null, null], "600 K": [0.055, 0.048, null, null], "900 K": [0.15, 0.14, 0.15, null]}}, "undoped_seebeck_coefficient_microvolt_per_K": {"300 K": -143, "600 K": -105, "900 K": -79}, "undoped_seebeck_coefficient_with_scattering_by_density_of_states_microvolt_per_K": {"300 K": -331, "600 K": -227, "900 K": -174}, "undoped_seebeck_coefficient_by_axis_microvolt_per_K": {"best conducting": {"300 K": -485, "600 K": -308, "900 K": -211}, "second": {"300 K": 256, "600 K": 144, "900 K": 93}, "third": {"300 K": -147, "600 K": -150, "900 K": -117}}, "undoped_conductivity_over_relaxation_time_1e18_per_ohm_m_s": {"300 K": 0.019, "600 K": 0.57, "900 K": 2.0}, "undoped_conductivity_over_relaxation_time_by_axis_1e18_per_ohm_m_s": {"best conducting": {"300 K": 0.03, "600 K": 0.91, "900 K": 3.3}, "second": {"300 K": 0.026, "600 K": 0.75, "900 K": 2.5}, "third": {"300 K": 0.0028, "600 K": 0.058, "900 K": 0.16}}, "undoped_carriers_of_each_sign_per_cm3": {"300 K": 1.5e+17, "600 K": 5.2e+18, "900 K": 2.1e+19}, "fermi_level_below_the_valence_band_top_eV": {"300 K": [-0.08, -0.02, 0.05, 0.25], "600 K": [-0.15, -0.11, 0.01, 0.23], "900 K": [-0.18, -0.16, -0.05, 0.21]}, "conductivity_mass_in_electron_masses": {"300 K": [0.63, 0.65, 0.75, 1.6], "600 K": [0.88, 0.89, 0.94, 1.4], "900 K": [1.1, 1.1, 1.1, 1.4]}, "seebeck_mass_in_electron_masses": {"300 K": [1.4, 1.4, 1.5, 1.3], "600 K": [1.3, 1.3, 1.2, 1.4], "900 K": [1.2, 1.2, 1.2, 1.4]}, "highest_power_factor_over_relaxation_time_1e10_W_per_m_K2_s": {"300 K": 10, "600 K": 15, "900 K": 26}, "doping_at_that_power_factor_per_cm3": {"300 K": 1e+20, "600 K": 2e+20, "900 K": 1e+21}, "seebeck_coefficient_at_that_power_factor_microvolt_per_K": {"300 K": 166, "600 K": 175, "900 K": 114}, "gap_of_these_bands_eV": 0.24}, "structure": {"cell": {"a": 8.136, "b": 4.28, "c": 11.215, "beta": 89.6}, "sites": [["Bi", "2e", 0.2075, 0.25, 0.4351], ["In", "2e", 0.4416, 0.25, 0.8756], ["Te", "2e", 0.0151, 0.25, 0.6734], ["Te", "2e", 0.5078, 0.25, 0.6381], ["Te", "2e", 0.7371, 0.25, 0.0193]], "relaxed_in": "r²SCAN+rVV10", "starting_structure": "a calculated one from the Alexandria database"}, "ground_state": {"method": "r²SCAN+rVV10", "program": "dft", "energy_above_hull_meV_per_atom": 109, "magnetic_order": "none"}, "notes_on_the_results": {"notes": ["The bands are r²SCAN's, corrected by a fit to HSE06's own levels at 36 k-points. Near the edges the fit misses a point that is left out of it by about 1 meV, on average.", "The bands have a gap of 0.24 eV, against a gap of 0.12 eV in r²SCAN with spin–orbit coupling. HSE06 was made self-consistent on a thin k-mesh, which can widen a narrow gap by about 0.05 eV.", "Within 0.3 eV of their top, the valence bands have maxima at the zone-boundary point k = (0.5, 0, 0) (one valley) and at a point near k = (0, 0.35, 0.44) (2 valleys, 0.26 eV lower). Here k is in the reciprocal axes of the conventional cell. Valleys with a barrier of under 15 meV between them count as one. Where two bands cross, the interpolation can make the crossing look like a valley.", "The sums count the calculated bands' states within 1.2 eV of the band edges, with BoltzTraP2's limit on the Fermi function's argument (fd._FD_XMAX) set to 60. For the second set, our script finds the mean squared velocity at each energy in bins of 0.005 meV, on up to eight randomly shifted k-meshes.", "BoltzTraP2 interpolated the bands from 823 k-points that symmetry leaves distinct, and misses further points near the edges by about 1 meV. The crystal's lattice planes lie up to 11.2 Å apart, so each k-point near a band edge was put on a line of 12 across the zone, at right angles to those planes. As a check, the sums were repeated with lines of half as many, and with a Fourier series that is smoother from one line to the next, and on a coarser mesh of the interpolated bands, each time with other random shifts. That changes the given tables of Seebeck coefficients and conductivities by 4% or less, with a coefficient's size taken as at least 86 μV/K and at most 500. The values along an axis are null wherever it conducts under 2% as well as the best, since the fit's errors of a few meV can exceed the bands' own dispersion along it.", "The undoped crystal's own electrons and holes change the coefficient by 10 μV/K or more up to 10¹⁸ per cm³ at 300 K, up to 10¹⁹ at 600 K and up to 10²⁰ at 900 K, and the second set's often at heavier doping and lower temperature too. Those values, of which some even have their sign reversed, hang on the gap, and on giving electrons and holes the same relaxation time.", "The values without an axis are for grains of all orientations side by side. In so low a symmetry the axes are the conductivity's principal ones, which are found anew at each doping and temperature. It can conduct under 5% as well along the third as it does at best, so the coefficient there is of little use, and a few carriers of the other sign can set it.", "The highest power factor is sought among the dopings of 10¹⁷ to 10²¹ per cm³ that give the coefficient the carriers' own sign, and leave the Fermi level within 0.5 eV of the gap. At 900 K it is still rising at one of those limits.", "The remaining notes are on the crystal's structure and ground state.", "Started from a learned potential's guess instead, DFT relaxes the crystal into another form, with space group P2_1/m and 39.40 Å³ per atom, which is 39 meV per atom lower.", "Another structure of this formula, one built by analogy in space group P2_1/m too but with its atoms arranged differently, lies 77 meV per atom below the crystal."]}, "run_times": {"this_property": ["r²SCAN single point, 2 runs (10 atoms): 11 s (24 k-points) and 30 s (120 k-points) on 4 vCPUs.", "r²SCAN single point with band energies, 3 runs (10 atoms, 60 k-points): from 8 s (bands at 20 k-points) to 39 s (bands at 125 k-points) on 4 vCPUs, summing to 55 s.", "r²SCAN+SOC single point with band energies, 15 runs (10 atoms, 48 k-points): from 12 s (bands at 4 k-points) to 78 s (bands at 90 k-points) on 16 vCPUs, summing to 9.7 min.", "Gaussian-process model of a hybrid's correction to the bands, 3 runs: 2 to 3 s each on 4 vCPUs (AMD EPYC), summing to 8 s.", "HSE06+SOC single point with band energies, 2 runs (10 atoms, 8 k-points, light settings): 2.7 min (bands at 12 k-points) and 4.7 min (bands at 18 k-points) on 16 vCPUs (AMD EPYC).", "BoltzTraP2, band interpolation and Boltzmann transport, 4 runs (10 atoms, 7 bands): from 14 s to 42 s (both of those: 823 irreducible k-points) on 4 vCPUs (AMD EPYC), summing to 1.9 min.", "BoltzTraP2, band interpolation and search for valleys (10 atoms, 7 bands, 470 irreducible k-points): 11 s on 4 vCPUs (AMD EPYC).", "Together these used 4.8 vCPU-hours."]}}